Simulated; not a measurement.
{"formula": "Co2MnS4", "space_group": "P4_122", "property": "magnetic ground state among collinear orders", "method": {"name": "r²SCAN", "program": "dft", "known_error": "On metals of V to Ni other than oxides and halides in our tests, it told rightly whether a magnet has a net moment or is an antiferromagnet in 82 of 96, made strong magnets' net moments 14% too large on average, and gave moments to 13 of 22 that have no magnetic order. Its competing phases and elements may have used any of our builds. Put on one zero, their energies agreed within 0.13 meV per atom in nine of ten, but about one magnetic run in fifty ended in another state."}, "notes": ["The moments are spins alone, and a site's is that within a sphere whose radius is about 0.4 of its atom's shortest bond.", "A label such as Co1 counts that element's sites, in the structure's order.", "The polarisation is averaged over about 0.1 eV.", "Moments that are too large can reverse the polarisation's sign, as they do in iron.", "In our tests r²SCAN made most magnetic metals' net moments too large, a few by over half. A weak moment can be several times too large, and even a large one may not be real.", "Without a U, r²SCAN can turn an insulating sulfide or selenide with moments into a metal, as r²SCAN did GaV₄S₈ in our tests, though most such metals had no gap in HSE06 either."], "caution": "Some of these results are doubtful; see the notes after them.", "structure": {"cell": {"a": 6.822, "c": 9.607}, "sites": [["Co", "4a", 0, 0.2477, 0], ["Co", "4c", 0.2451, 0.2451, 0.375], ["Mn", "4b", 0.5, 0.2455, 0], ["S", "8d", 0.0161, 0.2379, 0.7635], ["S", "8d", 0.2403, 0.483, 0.9971]], "relaxed_in": "r²SCAN", "starting_structure": "a calculated one from the Open Quantum Materials Database"}, "values": {"magnetic_order": "ferrimagnetic", "kind_of_order_is_decided_in_this_method": true, "net_moment_μB_per_formula_unit": 1.0, "magnetisation_T": 0.1, "site_moments_μB": {"Co1": 0.04, "Co2": -2.09, "Mn": 3.43, "S1": -0.09, "S2": -0.1}, "spin_polarisation_at_fermi_level_percent": 94, "list_of_orders": [{"order": "the ground state's order (spins opposed in none of the Mn–Mn pairs at 3.43 Å, all of the Co2–Mn pairs at 3.96 Å, all at 4.00 Å and none of the Mn–Mn pairs at 5.86 Å)", "energy_meV_per_magnetic_atom": 0}, {"order": "spins opposed in half of the Mn–Mn pairs at 3.43 Å, 3/4 of the Co2–Mn pairs at 3.96 Å, 3/4 at 4.00 Å and half of the Mn–Mn pairs at 5.86 Å", "energy_meV_per_magnetic_atom": 47}, {"order": "spins opposed in half of the Mn–Mn pairs at 3.43 Å, 3/4 of the Co2–Mn pairs at 3.96 Å, half at 4.00 Å and half of the Mn–Mn pairs at 5.86 Å", "energy_meV_per_magnetic_atom": 54}, {"order": "spins opposed in all of the Mn–Mn pairs at 3.43 Å, half of the Co2–Mn pairs at 3.96 Å, half at 4.00 Å and none of the Mn–Mn pairs at 5.86 Å", "energy_meV_per_magnetic_atom": 87}]}, "ground_state": {"method": "r²SCAN", "program": "dft", "energy_above_hull_meV_per_atom": 30}, "notes_on_the_results": {"notes": ["By their coarse meshes of k-points, the list's energies can be several meV off.", "Another structure of this formula, one built by analogy with a form of NiCo₂S₄, in space group Fd-3m, lies 18 meV per atom below the crystal.", "Spins are parallel out to 3.43 Å, and opposed in all of the Co2–Mn pairs at 3.96 Å and in all at 4.00 Å.", "This is the lowest state found from 63 collinear starts. The list's distances and energies, per magnetic atom, are from rougher runs with fewer k-points, on the structure relaxed from parallel spins. Some spins of a parallel start turned over by themselves, so there is no relaxed parallel state to compare with. One of the rougher runs did end with its spins parallel (1.6 μB on Co), at +195 on the list's scale. The list leaves out further states, from +69 up. The atoms that count as magnetic here are half of the Co and all of the Mn.", "The minority spin has a gap of 0.75 eV, with the Fermi level within 0.05 eV of its lower edge."]}}